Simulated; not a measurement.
{"formula": "La3MgC", "space_group": "C2/m", "property": "relaxed structure and formation energy", "method": {"name": "r²SCAN", "program": "dft", "known_error": "On alloys and other crystals with few anions or none in our tests, it missed measured formation enthalpies by 0.05 eV per atom and volumes by 1.5% on average. Its competing phases and elements may have used any of our builds. Put on one zero, their energies agreed within 0.13 meV per atom in nine of ten, but about one magnetic run in fifty ended in another state."}, "notes": ["A learned potential took the relaxation's first steps, and DFT finished it. No distortion of lower symmetry was looked for, except any that an order of spins or orbitals brings, so the crystal may be unstable against one.", "The hull is built from a list of measured and predicted phases of these elements, in the same method. Most of those were relaxed by a learned potential and then loosely by DFT, which in a few left the potential's cell as it was.", "The states at the Fermi level are averaged over about 0.1 eV.", "A label such as La1 counts that element's sites, in the structure's order.", "The formation energy is relative to double hcp La, hcp Mg and graphite.", "Our list of phases has no other structure of this formula, so none was compared."], "values": {"formation_energy_eV_per_atom": -0.12, "energy_above_hull_meV_per_atom": 64, "cohesive_energy_eV_per_atom": 4.34, "band_gap_eV": 0.0, "states_at_fermi_level_per_eV_per_atom": 0.86, "unenhanced_sommerfeld_coefficient_mJ_per_K2_per_mol_of_atoms": 2.02, "density_g_per_cm3": 5.26, "volume_Å3_per_atom": 28.63, "magnetic_order": "none", "dimensions_of_bonding": 3, "is_polar": false, "nearest_neighbours_Å": {"La–C": 2.47, "Mg–Mg": 2.97}, "neighbours": {"La1": "2 C at 2.56 and 2.65 Å (91° apart), 3 Mg (2 at 3.54 and 1 at 3.83 Å) and 10 La at 3.61 to 4.03 Å", "La2": "1 C at 2.47 Å, 5 Mg (2 at 3.39, 1 at 3.56 and 2 at 3.98 Å) and 8 La at 3.59 to 4.03 Å", "La3": "3 C (1 at 2.64 and 2 at 2.81 Å), 1 Mg at 3.57 Å and 11 La at 3.59 to 4.01 Å", "Mg": "1 Mg at 2.97 Å and 7 La at 3.39 to 3.83 Å", "C": "6 La at 2.47 to 2.81 Å [CLa₆ octahedron, uneven bonds]"}, "lowest_mixture_of_other_formulas": [{"formula": "La2C", "space_group": "R-3m", "share_of_atoms": 0.6, "formation_energy_eV_per_atom": -0.223, "structure_is_by_analogy": true}, {"formula": "LaMg", "space_group": "Pm-3m", "share_of_atoms": 0.4, "formation_energy_eV_per_atom": -0.125, "structure_is_from": "the Materials Project"}], "energy_above_that_mixture_meV_per_atom": 64}, "structure": {"cell": {"a": 12.161, "b": 5.61, "c": 8.999, "beta": 111.18}, "sites": [["La", "4i", 0.1034, 0, 0.2053], ["La", "4i", 0.1482, 0, 0.6717], ["La", "4i", 0.3612, 0, 0.0705], ["Mg", "4i", 0.3987, 0, 0.5553], ["C", "4i", 0.1293, 0, 0.9357]], "relaxed_in": "r²SCAN", "before_relaxation": {"source": "a calculated one from the Alexandria database", "space_group": "C2/m", "cell": {"a": 12.106, "b": 5.55, "c": 9.145, "beta": 111.65}, "sites": [["La", "4i", 0.1051, 0, 0.2012], ["La", "4i", 0.1465, 0, 0.6742], ["La", "4i", 0.3613, 0, 0.0688], ["Mg", "4i", 0.3984, 0, 0.5582], ["C", "4i", 0.1262, 0, 0.9317]]}}, "notes_on_the_results": {"notes": ["Through its 2 C, La1 shares an edge with 1 La, and corners with 8 La (La–C–La 90 to 179°). Through its 1 C, La2 shares corners with 5 La (La–C–La 88 to 178°). Through its 3 C, La3 shares edges with 2 La, and corners with 11 La (La–C–La 88 to 179°). That count leaves out Mg.", "No lower state came from starting with parallel or opposed spins. The first, coarse run had moments, which died in the relaxation."]}, "run_times": {"relaxation_and_ground_state": ["The learned potential PET-MAD, first guess at the structure, which DFT may not use (10 atoms): 14 s on 4 vCPUs (AMD EPYC).", "r²SCAN single point, 2 runs (10 atoms): 22 s (120 k-points, light settings) and 53 s (36 k-points, spin-polarised) on 4 vCPUs (Intel Xeon).", "r²SCAN single point, 15 runs: from 14 s to 39 s (both of those: 10 atoms, 120 k-points, spin-polarised, light settings) on 16 vCPUs (Intel Xeon), summing to 6.6 min.", "r²SCAN relaxation, 2 runs (10 atoms, 144 k-points, spin-polarised): 2.1 min (12 steps) and 2.2 min (10 steps) on 16 vCPUs (Intel Xeon).", "r²SCAN single point with band energies (10 atoms, 192 k-points, bands at 252 k-points): 28 s on 16 vCPUs (Intel Xeon).", "Together these used 3.1 vCPU-hours."]}}